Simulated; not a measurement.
{"formula": "Gd5Pb3", "space_group": "P6_3/mcm", "property": "magnetic ground state among collinear orders", "method": {"name": "r²SCAN", "program": "dft", "known_error": "On compounds whose moments are Gd's in our tests, it told rightly whether a magnet has a net moment or is an antiferromagnet in 74 of 88, and gave a net moment to 14 of the 68 antiferromagnets. Its competing phases and elements may have used any of our builds. Put on one zero, their energies agreed within 0.13 meV per atom in nine of ten, but about one magnetic run in fifty ended in another state."}, "notes": ["The moments are spins alone, and a site's is that within a sphere whose radius is about 0.4 of its atom's shortest bond.", "A label such as Gd1 counts that element's sites, in the structure's order.", "The values with spin–orbit coupling rest on a further run, with no atom moved and the spins started along c. All the others leave it out.", "The polarisation is averaged over about 0.1 eV.", "r²SCAN can choose the wrong magnetic order in a metal."], "caution": "Some of these results are doubtful; see the notes after them.", "structure": {"cell": {"a": 9.24, "c": 6.613}, "sites": [["Gd", "4d", "1/3", "2/3", 0], ["Gd", "6g", 0.259, 0, 0.25], ["Pb", "6g", 0.6166, 0, 0.25]], "relaxed_in": "r²SCAN", "starting_structure": "a calculated one from the Materials Project"}, "values": {"magnetic_order": "ferromagnetic", "kind_of_order_is_decided_in_this_method": true, "net_moment_μB_per_formula_unit": 38.07, "magnetisation_T": 1.81, "site_moments_μB": {"Gd1": 7.41, "Gd2": 7.26, "Pb": -0.14}, "spin_polarisation_at_fermi_level_percent": 80, "with_spin_orbit": {"sizes_of_spin_moments_μB": {"Gd": {"from": 7.24, "to": 7.39}}, "net_spin_moment_μB_per_formula_unit": 38.03}, "without_it_on_the_same_k_points": {"sizes_of_spin_moments_μB": {"Gd": {"from": 7.26, "to": 7.41}}, "net_spin_moment_μB_per_formula_unit": 38.09}, "list_of_orders": [{"order": "parallel spins", "energy_meV_per_magnetic_atom": 0}, {"order": "spins opposed in all of the Gd1–Gd1 pairs at 3.31 Å, half of the Gd1–Gd2 pairs at 3.85 Å and none of the Gd2–Gd2 pairs at 4.08 Å", "energy_meV_per_magnetic_atom": 64}, {"order": "spins opposed in none of the Gd1–Gd1 pairs at 3.31 Å, 2/3 of the Gd1–Gd2 pairs at 3.85 Å and 2/3 of the Gd2–Gd2 pairs at 4.08 Å", "energy_meV_per_magnetic_atom": 69}]}, "ground_state": {"method": "r²SCAN", "program": "dft", "energy_above_hull_meV_per_atom": 0}, "notes_on_the_results": {"notes": ["By their coarse meshes of k-points, the list's energies can be several meV off.", "This is the lowest state found from ten collinear starts. The list's distances and energies, per Gd, are from rougher runs with fewer k-points, on the structure relaxed from parallel spins. With the two compared states relaxed and with the full k-points, the best other state (spins opposed in none of the Gd1–Gd1 pairs at 3.31 Å, half of Gd1–Gd2 at 3.85 Å and 1/3 of Gd2–Gd2 at 4.08 Å) lies 33 meV per Gd higher. The list leaves out further states, from +71 up.", "The best other state, which lay at +71 meV per Gd in the rougher runs, has relaxed into a structure that differs from the ground state's by a strain of up to 1.1% and shifts of up to 0.20 Å. A start with parallel spins that is relaxed from there reaches no clearly lower form."]}}